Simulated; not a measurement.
{"material": "amorphous Si₃N₄", "defect": "V in place of Si", "method": "These results are calculated by density functional theory, in the hybrid HSE06 unless a key names another functional. The film is modelled by 6 periodic cells, with no surface, which were chosen from 32 for a low energy, a wide gap and few dangling bonds. First learned NEP potentials quenched them from the melt at about 20 K/ps and a chosen density, with springs against gas molecules, and the learned PET-MAD-S 1.6 annealed those. r²SCAN then aged each by keeping whichever of over 100 local disturbances lowered it, and r²SCAN+rVV10 relaxed it to zero stress. Plain r²SCAN then relaxed its atoms once more. Each site is a random Si atom of a cell. The film only relaxes about the defect, and isn't melted or annealed with it, so an impurity that was there during growth may be bonded otherwise. Our plane-wave PAW DFT code relaxed each charge at fixed volume and spin, first in r²SCAN (500 eV) from distorted starts and from the neighbouring charges' structures, and then in HSE06 (450 eV) from the best of those, at Γ. Spin–orbit coupling and zero-point motion are left out. Charged cells have Kumagai and Oba's correction, and vertical levels that of Gake et al., both in our own code, with the film's dielectric constants from perturbation theory in r²SCAN, at Γ in one to three of its cells.", "known_error": "In our tests, mostly on vacancies, H and main-group guests in oxides and nitrides, a site's thermodynamic level in HSE06 moved by 0.05 eV in VASP at the same structures (root mean square), by 0.2 in a cell four times as large, and by 0.2 with 60% more starts, which moved a mean of six sites by 0.1. Most hardly moved, and a few by 1 eV or more. Those starts moved HSE06's vertical levels by 0.4 eV, and formation energies in both HSE06 and r²SCAN by 0.2, apart from two sites in Si₃N₄. Where we compared them, HSE06's gaps of such cells lay from about 1.5 eV under measured ones (SiO₂ and AlN) to about 1 over (Nb₂O₅), so whether a level near an edge is in a real film's gap isn't settled.", "check_against_measurements": "We found no measured level of an identified defect in an amorphous nitride. In HSE06, eleven vertical levels in amorphous oxides were 0.9 eV from measured absorption, photoemission and detrapping energies (root mean square), which misses our bar of 0.6, though an absorption also has the attraction that these leave out. The error in a change was 1.2 eV, against 2.1 for predicting none. HSE06's thermodynamic levels in two silicate glasses failed against redox potentials in melts: under 80% of pairs were in order, and changes were worse than predicting none. A melt compensates each charge and these cells don't, and the errors follow the defect's charge, by about 1 eV for each unit.", "definitions": "A level is the Fermi level at which two relaxed charges are equal in energy, whatever barrier lies between them. A vertical level keeps the atoms of its first charge, and has no attraction between electron and hole. Each method's edges are its own highest filled and lowest empty levels of the same cell with nothing added. They can be tail states, and they and the film's own traps can lie on the miscoordinated atoms that a fast quench leaves. U is the level at which a charge gains an electron less that at which it loses one. It is given only at sites where every carrier is on or beside the defect, and the spin on the V changes in both steps with no bond between anions made or broken, so its mean needn't be the difference of the mean levels. A carrier counts as spread if under about half of it lies in a sphere of 15 atoms' volume. So small a cell can't hold a shallow, hydrogen-like state. A state with no unpaired electron is spin-restricted. Each method has its own state of each charge, which is the lowest that it found, except that one with a spread carrier has to be 0.7 eV lower to count, and one with a carrier trapped elsewhere 0.5 eV. Charges that weren't tried can be lower, as the film itself can trap further carriers. A bond is any contact within 0.45 Å of the covalent radii's sum that no third atom bridges at over 80°. Formation energies have the Fermi level at the method's own valence edge, and exchange atoms with bcc V and Si. They leave out what the glass itself gained, where undoing the defect shows a gain. If the V held all the change, its formal valence would be the charge plus 4.", "charges_tried": ["+1", "0", "−1", "−2"], "sites": 6, "levels": [{"charges": "+1/0", "above_valence_edge_in_hse06_ev": {"mean": 0.79, "standard_deviation": 0.61, "sites": 6}, "below_conduction_edge_in_hse06_ev": {"mean": 3.42, "standard_deviation": 0.58, "sites": 6}, "above_valence_edge_by_site_in_hse06_ev": [0.73, 0.91, 0.66, 1.86, 0.6, 0.0], "above_valence_edge_in_r2scan_ev": {"mean": 0.56, "standard_deviation": 0.59, "sites": 6}}, {"charges": "0/−1", "above_valence_edge_in_hse06_ev": {"mean": 2.09, "standard_deviation": 0.29, "sites": 6}, "below_conduction_edge_in_hse06_ev": {"mean": 2.12, "standard_deviation": 0.26, "sites": 6}, "above_valence_edge_by_site_in_hse06_ev": [2.06, 2.27, 1.94, 2.43, 2.21, 1.61], "above_valence_edge_in_r2scan_ev": {"mean": 1.74, "standard_deviation": 0.27, "sites": 6}}, {"charges": "−1/−2", "above_valence_edge_in_hse06_ev": {"mean": 3.36, "standard_deviation": 0.25, "sites": 6}, "below_conduction_edge_in_hse06_ev": {"mean": 0.84, "standard_deviation": 0.28, "sites": 6}, "above_valence_edge_by_site_in_hse06_ev": [3.43, 3.63, 3.26, 2.9, 3.48, 3.48], "above_valence_edge_where_all_carriers_are_on_or_beside_the_defect_in_hse06_ev": {"mean": 3.48, "standard_deviation": 0.0, "sites": 2}, "above_valence_edge_in_r2scan_ev": {"mean": 2.65, "standard_deviation": 0.34, "sites": 6}, "notes_on_hse06": ["At 4 of the 6 sites a carrier lies mainly on the film's atoms beyond the defect's first neighbours at charge −2, in a trap that the film has anyway or that the defect made."]}], "vertical_levels": [{"from_charge": "+1", "to_charge": "0", "above_valence_edge_in_hse06_ev": {"mean": 1.62, "standard_deviation": 0.65, "sites": 6}, "below_conduction_edge_in_hse06_ev": {"mean": 2.59, "standard_deviation": 0.6, "sites": 6}, "above_valence_edge_by_site_in_hse06_ev": [1.48, 1.98, 1.41, 2.69, 1.4, 0.76]}, {"from_charge": "0", "to_charge": "+1", "above_valence_edge_in_hse06_ev": {"mean": 0.36, "standard_deviation": 0.54, "sites": 3}, "below_conduction_edge_in_hse06_ev": {"mean": 3.99, "standard_deviation": 0.73, "sites": 3}, "above_valence_edge_by_site_in_hse06_ev": [0.03, 0.06, null, 0.99, null, null], "notes_on_hse06": ["At 3 of the 6 sites there is no value, as a carrier lay away from the defect, the orbital nearest the gap wasn't the defect's, the changed state wasn't found on it, or a calculation failed. The mean leaves such sites out."]}, {"from_charge": "0", "to_charge": "−1", "above_valence_edge_in_hse06_ev": {"mean": 3.03, "standard_deviation": 0.58, "sites": 6}, "below_conduction_edge_in_hse06_ev": {"mean": 1.18, "standard_deviation": 0.6, "sites": 6}, "above_valence_edge_by_site_in_hse06_ev": [2.84, 3.02, 2.75, 4.12, 3.08, 2.4]}, {"from_charge": "−1", "to_charge": "0", "above_valence_edge_in_hse06_ev": {"mean": 1.29, "standard_deviation": 0.26, "sites": 6}, "below_conduction_edge_in_hse06_ev": {"mean": 2.92, "standard_deviation": 0.2, "sites": 6}, "above_valence_edge_by_site_in_hse06_ev": [1.3, 1.55, 1.16, 1.53, 1.35, 0.86]}, {"from_charge": "−1", "to_charge": "−2", "above_valence_edge_in_hse06_ev": {"mean": 4.26, "sites": 1}, "below_conduction_edge_in_hse06_ev": {"mean": -0.35, "sites": 1}, "above_valence_edge_by_site_in_hse06_ev": [null, null, null, null, null, 4.26], "notes_on_hse06": ["At 5 of the 6 sites there is no value, as a carrier lay away from the defect, the orbital nearest the gap wasn't the defect's, the changed state wasn't found on it, or a calculation failed. The mean leaves such sites out.", "At 1 of the 6 sites it lies within the conduction band."]}, {"from_charge": "−2", "to_charge": "−1", "above_valence_edge_in_hse06_ev": {"mean": 2.45, "standard_deviation": 0.25, "sites": 2}, "below_conduction_edge_in_hse06_ev": {"mean": 1.56, "standard_deviation": 0.39, "sites": 2}, "above_valence_edge_by_site_in_hse06_ev": [null, null, null, null, 2.27, 2.63], "notes_on_hse06": ["At 4 of the 6 sites there is no value, as a carrier lay away from the defect, the orbital nearest the gap wasn't the defect's, the changed state wasn't found on it, or a calculation failed. The mean leaves such sites out."]}], "u_by_charge_in_hse06_ev": {"0": {"mean": 1.29, "standard_deviation": 0.38, "sites": 6}, "−1": {"mean": 1.57, "standard_deviation": 0.43, "sites": 2}}, "states_in_hse06": [{"charge": "+1", "sites_where_it_is_the_lowest_of_the_charges_tried_somewhere_in_the_gap": 6, "sites_by_unpaired_electrons": {"0": 6}, "bonds_of_the_added_V": {"N": {"mean_number": 4.2, "mean_length_angstrom": 1.82}}, "formation_energy_in_r2scan_ev": {"mean": 0.62, "standard_deviation": 0.52, "sites": 6}}, {"charge": "0", "sites_by_where_its_carriers_lie": {"on or beside the defect": 6}, "sites_where_it_is_the_lowest_of_the_charges_tried_somewhere_in_the_gap": 6, "sites_by_unpaired_electrons": {"1": 6}, "sites_by_element_with_most_spin": {"V": 6}, "spin_on_the_added_V_where_the_state_has_unpaired_electrons": {"mean": 0.97, "standard_deviation": 0.03, "sites": 6}, "bonds_of_the_added_V": {"N": {"mean_number": 4.2, "mean_length_angstrom": 1.88}}, "formation_energy_in_r2scan_ev": {"mean": 1.19, "standard_deviation": 0.39, "sites": 6}}, {"charge": "−1", "sites_by_where_its_carriers_lie": {"on or beside the defect": 6}, "sites_where_it_is_the_lowest_of_the_charges_tried_somewhere_in_the_gap": 6, "sites_by_unpaired_electrons": {"2": 6}, "sites_by_element_with_most_spin": {"V": 6}, "spin_on_the_added_V_where_the_state_has_unpaired_electrons": {"mean": 1.8, "standard_deviation": 0.02, "sites": 6}, "bonds_of_the_added_V": {"N": {"mean_number": 4.2, "mean_length_angstrom": 1.95}}, "formation_energy_in_r2scan_ev": {"mean": 2.93, "standard_deviation": 0.52, "sites": 6}}, {"charge": "−2", "sites_by_where_its_carriers_lie": {"some trapped elsewhere in the film": 4, "on or beside the defect": 2}, "sites_where_it_is_the_lowest_of_the_charges_tried_somewhere_in_the_gap": 6, "sites_by_unpaired_electrons": {"3": 4, "1": 2}, "sites_by_element_with_most_spin": {"V": 6}, "the_guests_spin_and_bonds_are_of": "the 2 of these sites with no carrier elsewhere", "spin_on_the_added_V_where_the_state_has_unpaired_electrons": {"mean": 2.33, "standard_deviation": 0.3, "sites": 2}, "bonds_of_the_added_V": {"N": {"mean_number": 4.0, "mean_length_angstrom": 2.01}}, "formation_energy_in_r2scan_ev": {"mean": 5.58, "standard_deviation": 0.26, "sites": 6}}], "film": {"cells": 6, "atoms_in_a_cell": {"N": 64, "Si": 48}, "atoms_of_all_its_cells_by_number_of_bonds_in_r2scan": {"N": {"2": 9, "3": 355, "4": 20}, "Si": {"4": 277, "5": 11}}, "density_in_r2scan_rvv10_g_per_cm3": 3.07, "static_dielectric_constant_in_r2scan": 8.51, "electronic_dielectric_constant_in_r2scan": 4.21, "gap_in_hse06_ev": 4.21, "gap_in_r2scan_ev": 3.29, "cells_found_to_trap_one_hole_stably_with_nothing_added_in_hse06": "6 of 6", "level_of_that_hole_above_valence_edge_in_hse06_ev": {"mean": 0.37, "standard_deviation": 0.08, "sites": 6}, "cells_found_to_trap_one_electron_stably_with_nothing_added_in_hse06": "6 of 6", "level_of_that_electron_above_valence_edge_in_hse06_ev": {"mean": 3.05, "standard_deviation": 0.23, "sites": 6}}, "run_times": ["a batch of r²SCAN relaxations in our DFT code, 88 runs (112 atoms): 10 to 957 s each on 16 vCPUs (AMD EPYC, Intel Xeon).", "a batch of HSE06 relaxations in our DFT code, 36 runs (112 atoms): 22 to 658 s each on 16 vCPUs (AMD EPYC).", "a batch of HSE06 single points in our DFT code, 6 runs (112 atoms): 134 to 339 s each on 16 vCPUs (AMD EPYC)."]}